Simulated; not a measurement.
{"formula": "WCo2Ni", "space_group": "P4/mmm", "property": "electric field gradients and quadrupole couplings", "method": {"name": "r²SCAN", "program": "our DFT code", "known_error": "In our tests on 74 crystals, none a known magnet or with a U, 83 quadrupole couplings lay typically 10% from the measured ones, but small ones can be far off, and in four salts with nearly degenerate d orbitals Fe's Mössbauer splittings were mostly 1.6 to 3 times too large."}, "notes": ["The gradients are for atoms at rest. Vzz is the tensor's principal value of largest size. A coupling is the size of eQVzz/h, for the isotope's tabulated quadrupole moment Q (Stone, IAEA, INDC(NDS)-0833, 2021).", "Spin–orbit coupling is left out, which can move the gradients at and beside W. In our tests it moved some heavy elements' by next to nothing, and Bi's in Bi₂Se₃ by over half.", "The gradient at Ni is less sure than the known error says. In our repeats of gradients over 0.3 × 10²¹ V/m² that passed our other checks, our DFT code's and VASP's sizes differed by over a quarter at 17 of 48 sites of Ni and 12 of 44 of Ir, against 4% of all others.", "We haven't compared a gradient at W with measurement, so the known error doesn't cover it.", "The gradients are those of the magnetic state, whose order, uneven filling of the orbitals or slight distortion can give a site a gradient or an asymmetry that the structure's symmetry forbids. Where it makes a site's atoms differ, the largest is given. An NQR line leaves out the hyperfine field of that order, which would split it.", "The remaining notes are on the crystal's structure and ground state.", "r²SCAN puts the magnetic metals Cr, Fe and Co too low in energy beside many of their compounds, so one that has been made can seem unstable, most of all where that element is among its competing phases.", "r²SCAN can give a metal moments that are too large, or that the real one lacks, and can choose the wrong order."], "caution": "Some of these results are doubtful; see the notes after them.", "values": {"sites": {"W": {"Vzz_1e21_V_per_m2": 4.63, "asymmetry": 0.0}, "Co": {"Vzz_1e21_V_per_m2": -0.87, "asymmetry": 0.13, "Vzz_axis": "at right angles to c", "isotope": "59Co", "quadrupole_coupling_size_MHz": 8.8, "highest_NQR_line_MHz": 1.88}, "Ni": {"Vzz_1e21_V_per_m2": -0.38, "asymmetry": 0.0, "isotope": "61Ni", "quadrupole_coupling_size_MHz": 1.48, "highest_NQR_line_MHz": 0.74}}}, "structure": {"cell": {"a": 3.639, "c": 3.475}, "sites": [["W", "1a", 0, 0, 0], ["Co", "2e", 0, 0.5, 0.5], ["Ni", "1c", 0.5, 0.5, 0]], "relaxed_in": "r²SCAN", "starting_structure": "a calculated one from the Alexandria database"}, "ground_state": {"method": "r²SCAN", "program": "our DFT code", "energy_above_hull_meV_per_atom": 149, "magnetic_order": "antiferromagnetic"}, "notes_on_the_results": {"notes": ["Among the atoms of Co, Vzz lies along 2 different directions.", "By Löwdin's projections, Co's d orbitals hold 7.87 electrons, and dxy + dx²−y² − (dxz + dyz)/2 − dz² is −0.05, with z along the axis of Vzz. These counts move charge from anions to cations, so they compare only between sites with like neighbours, and to about 0.03 electron. A positive imbalance makes Vzz more positive, but uneven p orbitals, which aren't counted, often outweigh it.", "At W and Ni, a coarser mesh of k-points may change the gradient by up to a quarter, or by 0.04 × 10²¹ V/m² where it is small."]}, "run_times": {"this_property": ["Our DFT code, r²SCAN single point with electric field gradients, 2 runs (8 atoms, spin-polarised): 42 s (1,944 k-points) and 64 s (4,096 k-points) on 16 vCPUs (Intel Xeon).", "Our DFT code, r²SCAN single point (8 atoms, 2,268 k-points, spin-polarised): 60 s on 16 vCPUs (Intel Xeon).", "Together these used 44 vCPU-minutes."]}}